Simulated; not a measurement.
{"formula": "Au5Al3", "space_group": "P4/mmm", "property": "plasma frequency and Fermi velocity", "method": {"name": "r²SCAN", "program": "The DFT code and BoltzTraP2 26.3.1", "known_error": "In our tests on 28 metals, its plasma frequencies missed the measured ones by 13% in the median and were mostly too high, most of all in the magnets Fe and FeSn, at 1.7 and 2.6 times the measured."}, "notes": ["BoltzTraP2 interpolated the bands from 385 irreducible k-points. The sums over the Fermi surface are at 300 K, without spin–orbit coupling. The plasma frequency is Drude's, unscreened. All electrons are taken to have one mean free path λ, which isn't calculated. Correlations that make electrons heavier are left out."], "structure": {"cell": {"a": 3.402, "c": 11.353}, "sites": [["Au", "1a", 0, 0, 0], ["Au", "2g", 0, 0, 0.2413], ["Au", "2h", 0.5, 0.5, 0.3804], ["Al", "1b", 0, 0, 0.5], ["Al", "2h", 0.5, 0.5, 0.1322]], "relaxed_in": "r²SCAN", "starting_structure": "a calculated one from the Alexandria database"}, "values": {"plasma_frequency_eV": 6.61, "rms_fermi_velocity_1e5_m_per_s": 11.1, "resistivity_times_mean_free_path_1e-16_ohm_m2": 13.4, "lowest_plasma_frequency_eV": 4.07, "highest_plasma_frequency_eV": 7.57, "resistivity_times_mean_free_path_along_best_axis_1e-16_ohm_m2": 10.5, "resistivity_times_mean_free_path_along_worst_axis_1e-16_ohm_m2": 30.0}, "ground_state": {"method": "r²SCAN", "program": "dft", "energy_above_hull_meV_per_atom": 47, "magnetic_order": "none"}, "notes_on_the_results": {"notes": ["The plasma frequency is 7.57 eV in the ab plane and 4.07 along c, with a root mean square of 6.61. On their own k-mesh, these sums have 0.22 states per eV and atom at the Fermi level.", "The resistivity times λ is 10.5 × 10⁻¹⁶ Ω m² in the ab plane and 30.0 along c, with a harmonic mean of 13.4."]}, "run_times": {"this_property": ["r²SCAN single point with band energies, 2 runs (8 atoms, 324 k-points): 11 s (bands at 72 k-points) and 11 s (bands at 162 k-points) on 4 vCPUs (AMD EPYC).", "r²SCAN single point with band energies, 3 runs (8 atoms, 324 k-points): from 8 s (bands at 385 k-points) to 10 s (bands at 320 k-points) on 16 vCPUs (AMD EPYC), summing to 27 s.", "BoltzTraP2, band interpolation and Boltzmann transport, 3 runs (8 atoms): from 8 s (4 bands, 72 irreducible k-points) to 12 s (5 bands, 385 irreducible k-points) on 4 vCPUs (AMD EPYC), summing to 30 s.", "Together these used 11 vCPU-minutes."]}}